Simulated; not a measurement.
{"formula": "NbWPd", "space_group": "P4/nmm", "property": "optical response and colour of a metal", "method": {"name": "r²SCAN", "program": "dft", "known_error": "In our tests on 21 metals, its reflectance near 633 nm missed the measured one by 4 percentage points in the median, but by 19 to 28 in copper, TiN and AuAl₂, and in an earlier test by 38 in VN."}, "notes": ["The spectrum is that of independent particles, without local fields or spin–orbit coupling. The free electrons' damping isn't calculated, but taken as 0.1 eV. The transitions between bands are smeared by 0.1 eV, and their lifetimes, which would smooth peaks and dips, are left out.", "A reflectance is a flat surface's at normal incidence, and the colour is that of its mirror reflection in daylight. They and ε are means over polarisations. The film is free-standing and has that mean ε, and the sunlight is AM1.5G. The sphere is far smaller than the wavelength, and a value for a range is a mean over photon energy.", "The lowest plasmon is taken as the first energy at which ε₁ rises through zero with an ε₂ under 2, or under 5 if that zero is sharp. The strongest peak of energy loss can lie far higher. Over 8 eV ε₁ often grazes zero, so the plasmon can be many eV wide, and another zero could have counted. Its energy hasn't been tested against measurement."], "values": {"unscreened_plasma_energy_of_free_electrons_eV": 4.56, "least_unscreened_plasma_energy_over_polarisations_eV": 4.04, "polarisation_of_plasmon_and_onset": "across c", "lowest_plasmon_eV": 14.17, "interband_onset_eV": null, "reflectance_percent": {"450 nm": 58, "550 nm": 60, "633 nm": 59, "650 nm": 58}, "permittivity_at_633_nm": {"ε1": 11, "ε2": 34}, "interband_ε2": {"0.5 eV": 50, "0.75 eV": 35, "1 eV": 28, "1.25 eV": 33, "1.5 eV": 30, "2 eV": 34, "3 eV": 25, "5 eV": 15}, "colour_CIELAB": {"L*": 81, "a*": -1, "b*": 1, "C*": 1}, "sunlight_absorbed_by_an_opaque_piece_percent": 41, "daylight_through_a_10_nm_film_percent": 13, "width_of_hyperbolic_range_eV": 0.0, "absorption_of_a_small_sphere_in_water_um2_per_um3": {"400 to 700 nm": 8.6, "700 to 1350 nm": 3.5}, "mean_interband_ε2_from_800_to_2500_nm": 33}, "structure": {"origin_choice": 2, "cell": {"a": 3.238, "c": 9.298}, "sites": [["Nb", "2c", 0.25, 0.25, 0.2385], ["W", "2c", 0.25, 0.25, 0.5816], ["Pd", "2c", 0.25, 0.25, 0.9127]], "relaxed_in": "r²SCAN", "starting_structure": "a calculated one from the Alexandria database"}, "ground_state": {"method": "r²SCAN", "program": "dft", "energy_above_hull_meV_per_atom": 61, "magnetic_order": "none"}, "notes_on_the_results": {"notes": ["The free electrons' plasma energy is 4.56 eV (4.8 across c and 4.0 along c). The plasmon is given for light polarised across c, where the crystal conducts best. That polarisation's ε₁ first rises through zero at 0.92 eV, but with an ε₂ of 34 that is too damped to count as a plasmon. The lowest zero that is sharp, or has little loss, is the plasmon at 14.17 eV.", "For light polarised across c, the ε₂ of the transitions between bands is already over 1 at 0.3 eV, the lowest energy that is looked at, so no onset is given. A clear window, in which it stays under 1 just above the plasmon, is looked for only where the plasmon lies under 5 eV.", "At 633 nm, depending on the polarisation, it reflects 61% across c and 54% along c, a contrast of 6 points by the unrounded values.", "The absorption of a small sphere of it in water has no strong, clear peak between 0.5 and 5 eV, but rises to 34 μm² per μm³ by 5 eV. The sphere's plasmon needs ε₁ near −3.5 and a small ε₂.", "From 2.17 eV to 2.56 eV, ε₁ is negative for one polarisation and positive for another, and that is the widest of several such stretches. But to count as hyperbolic it has to be larger in size than ε₂ in both, and no such range is 0.05 eV wide. Within that stretch it comes nearest at 2.36 eV, where ε is −2.5 + 28i across c and 14 + 33i along c."]}, "run_times": {"this_property": ["r²SCAN single point with independent-particle optics (6 atoms, 588 k-points, 147-point k-mesh for the optics, 107 bands, k·p interpolation between the k-points): 47 s on 4 vCPUs (Intel Xeon)."]}}